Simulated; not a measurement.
{"formula": "Sc2S3", "space_group": "R-3m", "property": "refractive index and optical absorption", "method": {"name": "r²SCAN+rVV10 by independent particles, moved to HSE06's gap, without excitons, local fields, phonons or spin–orbit coupling", "program": "dft", "known_error": "In our tests on 54 crystals with direct gaps over 1.2 eV, it missed the refractive index measured below the gap by 3% on average, while Abbe numbers were about a quarter too high, and absorption near the edge was often only half the measured."}, "notes": ["Local fields would lower the index and the absorption most for light polarised perpendicular to its layers. In our tests on four layered semiconductors, that index less the one within the layers was 0.2 to 0.6 too high, so a large birefringence may be half the real one, and a small one many times too small or of the wrong sign.", "The onsets share the error of HSE06's gap. In our tests on 150 semiconductors to which it gave 1 to 4 eV, HSE06 missed the measured gap by 0.3 eV on average, and was up to about 1 eV too narrow in ionic ones.", "Coordinates of k are in the reciprocal axes of the conventional cell.", "The remaining notes are on the crystal's structure and ground state.", "The gap in r²SCAN+rVV10 is typically 20 to 30% too narrow, by our tests."], "caution": "The crystal's structure or ground state is in some doubt; see the notes after the results.", "values": {"refractive_index_at_long_wavelengths": 2.51, "electronic_permittivity": 6.28, "refractive_index_at_589_nm": 2.7, "refractive_index_at_589_nm_by_polarisation": {"across c": 2.79, "along c": 2.52}, "birefringence_at_long_wavelengths": 0.217, "birefringence_at_589_nm": 0.269, "abbe_number": 9.6, "onset_of_direct_absorption_at_1_per_μm_eV": 3.26, "onset_above_band_gap_eV": 0.65, "onset_of_direct_absorption_at_10_per_μm_eV": 3.37, "direct_absorption_at_589_nm_per_μm": 0, "efficiency_of_an_ideal_solar_cell_0.5_μm_thick_by_direct_absorption_percent": 1.9}, "structure": {"cell": {"a": 3.714, "c": 28.242}, "sites": [["Sc", "6c", 0, 0, 0.2733], ["S", "3a", 0, 0, 0], ["S", "6c", 0, 0, 0.4366]], "relaxed_in": "r²SCAN+rVV10", "starting_structure": "a calculated one from the Open Quantum Materials Database"}, "ground_state": {"method": "r²SCAN+rVV10", "program": "dft", "energy_above_hull_meV_per_atom": 90, "magnetic_order": "none"}, "notes_on_the_results": {"notes": ["Every transition is moved up by 0.72 eV, which makes the least direct gap 3.26 eV, as in HSE06. The band gap in HSE06 is 2.61 eV, and without phonons nothing is absorbed between the two.", "The transition across r²SCAN+rVV10's least direct gap, at a point near k = (0, 0.16, 0.05), is weak: its Kane energy 2|p|²/m is 0.42 eV, as a mean over polarisations (0.53 across c and 0.20 along c). The first transition at that point whose mean Kane energy is 1 eV or more lies 0.64 eV higher.", "The polarisations' onsets lie close together: their spread, from where one reaches 1 per μm to where all do, is 0.01 eV.", "Up to 10 eV, the mean ε₂, smoothed by 0.1 eV, has peaks of 8.8 at 4.0 eV, 9.4 at 4.6 eV, 9.6 at 5.0 eV and 4.5 at 8.8 eV.", "Sunlight (AM1.5G) offers 4.9 mA/cm² above the band gap of 2.61 eV, of which a film 500 nm thick on a mirror, with no reflection at its front, absorbs 0.9 by direct transitions. With only the radiative loss of a perfect absorber with that gap, a film's efficiency would be 1.9%. With so indirect a gap a real film also absorbs with a phonon's help, as silicon does, and could be far more efficient.", "The remaining notes are on the crystal's structure and ground state.", "The crystal lies 90 meV per atom above another structure of this formula, one from the Materials Project in space group Fddd."]}, "run_times": {"this_property": ["HSE06 single point with band energies (5 atoms, 100 k-points, bands at 5 k-points): 10 s on 16 vCPUs (AMD EPYC).", "r²SCAN+rVV10 single point with independent-particle optics (5 atoms, 169 k-points, 52 bands, k·p interpolation between the k-points): 24 s on 4 vCPUs (AMD EPYC).", "r²SCAN+rVV10 single point with independent-particle optics (5 atoms, 169 k-points, 1 k-point for the optics, 21 empty bands): 10 s on 4 vCPUs (AMD EPYC).", "Together these used 4.9 vCPU-minutes."]}}